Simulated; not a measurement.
{"formula": "LaAc5P6", "space_group": "C2/m", "property": "spin–orbit splittings at the band edges", "method": {"name": "r²SCAN with spin–orbit coupling", "program": "dft", "known_error": "In our tests on 11 semiconductors with no atom heavier than tellurium, r²SCAN's split-off energies were typically 5% under the measured ones (in Carrier and Wei, arXiv:cond-mat/0403409), while its gaps are usually too narrow, and its spin splittings have had only one test against measurement (Sakano et al., arXiv:1205.3005)."}, "notes": ["The bands, and so the gap, were made self-consistent with spin–orbit coupling, with no atom moved.", "The crystal has an inversion, which with time reversal keeps every level twofold, so no band's spins are split.", "Coordinates of k are in the reciprocal axes of the conventional cell."], "caution": "The crystal's structure or ground state is in some doubt; see the notes after the results.", "values": {"r²SCAN_gap_without_the_coupling_eV": 0.32, "r²SCAN_gap_with_the_coupling_eV": 0.25, "valence_top_at": "zone-boundary point k = (0, 1, 0)", "conduction_bottom_at": "zone-boundary point k = (0, 1, 0)", "valence_split_off_energy_eV": 0.22, "valence_spin_splitting_meV": 0, "valence_spin_splitting_coefficient_α_eV_Å": 0, "conduction_spin_splitting_meV": 0, "conduction_spin_splitting_coefficient_α_eV_Å": 0}, "structure": {"cell": {"a": 7.656, "b": 13.261, "c": 7.657, "beta": 109.48}, "sites": [["La", "2a", 0, 0, 0], ["Ac", "2d", 0, 0.5, 0.5], ["Ac", "4g", 0, 0.3335, 0], ["Ac", "4h", 0, 0.1668, 0.5], ["P", "4i", 0.2456, 0, 0.7532], ["P", "8j", 0.2462, 0.164, 0.2469]], "relaxed_in": "r²SCAN+rVV10", "starting_structure": "a calculated one from the Alexandria database"}, "ground_state": {"method": "r²SCAN+rVV10", "program": "dft", "energy_above_hull_meV_per_atom": 6, "magnetic_order": "none"}, "notes_on_the_results": {"notes": ["Without the coupling, the valence edge at Γ has three levels within 1.0 meV. With it, the second pair of levels there lies under 1 meV lower than the first, and the third 216 meV lower. That fits one threefold level which the crystal field has split, with a split-off energy of 216 meV, though the levels' orbitals weren't examined.", "Without the coupling, the conduction edge isn't a threefold level that lies clear of the other bands, so it gets no split-off energy.", "The remaining notes are on the crystal's structure and ground state.", "In r²SCAN+rVV10, a gap as narrow as this crystal's is often half the real one, or less."]}, "run_times": {"this_property": ["r²SCAN single point, 2 runs (12 atoms): 18 s (3×3×3 k-mesh) and 20 s (5×5×5 k-mesh) on 4 vCPUs.", "r²SCAN single point with band energies (12 atoms, 4×4×4 k-mesh, bands at 95 k-points): 24 s on 16 vCPUs (Intel Xeon).", "r²SCAN single point with band energies (12 atoms, 4×4×4 k-mesh, bands at 17 k-points): 17 s on 4 vCPUs (AMD EPYC).", "r²SCAN+SOC single point with band energies (12 atoms, 36 k-points, with a search for the band edges over many further k-points): 17 min on 16 vCPUs (Intel Xeon).", "Together these used 4.8 vCPU-hours."]}}